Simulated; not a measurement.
{"step": "SiH2F* → SiH2* + F*", "face": "CsCl-type RuSi(110)", "about": "Part of a network of reactions for the thermal atomic layer deposition of RuSi on itself. The slab was cut from the crystal at rev-vdW-DF2's lattice (a = 2.931 Å), and is 6.3 Å thick, with its lowest 50% of atoms held and Ru and Si outermost. In rev-vdW-DF2 it had the lowest surface energy of 8 endings of 5 low-index faces that aren't polar, each in its smallest cell, at chemical potentials midway between those of the film's equilibria with its two neighbouring solids. In rev-vdW-DF2's tests of this slab with Cl, CO and an adatom, a finer k-mesh than the energies' moved an energy of adsorption by up to 0.03 eV (1.5%), a wider cell (where the site was the same) by 0.02 eV (1.1%), and more held layers by 0.04 eV (2.2%), where the percentages are of those energies' mean size. The film is taken to be this form of the crystal, though it may grow in another, or be amorphous.", "method": "Plane-wave PAW DFT in our DFT code. rev-vdW-DF2 made the structures and vibrations, from starts that learned potentials proposed, and r²SCAN+rVV10, optB88-vdW and RPBE are single points on those structures. optB88-vdW is close kin to rev-vdW-DF2, so their agreement shows little, and RPBE has no dispersion, so it binds large fragments too weakly. A star marks what is adsorbed. Each fragment is alone in its cell on a clean face, where a film that grows is crowded and rough. Energies are electronic, with no zero-point energy unless they say so. The slab is Ru32Si32, with its lowest 32 atoms held, in a cell of 0.97 nm² by 22.5 Å, with a dipole correction. Its k-mesh is 2×2 shifted for structures and 3×3 for energies, which are extrapolated from a Gaussian smearing of 0.2 eV. Each energy had a search for lower electronic states. rev-vdW-DF2's also tested for a magnet, and the other methods have spin only where it found one. Wavenumbers are with the slab held still, so by the reduced mass the stretch of a bond to one of its atoms is too low, by up to about half where that atom is much the lighter. Reactants and products are each at their lowest found, and apart, from runs that aren't among those timed here. Atoms count as bonded within 1.22 times the sum of their covalent radii plus 0.1 Å, and hollows of different stacking aren't told apart.", "search": "The learned potential PET-MAD began 18 scans and 40 guesses with the bonds half made, and refined the lowest, which it also tried at 24 other places. Another learned potential climbed from 32 copies of the lowest tops. DFT tried 1 of the lowest paths, and a lower one may exist. Moves between sites and conformers are taken to be faster than the step. One calculator jumped between all these structures, which is the likely cause of any warning on its trajectory's energy.", "known_errors": ["Against 15 barriers of small molecules on Ru, Rh, Ir and NiAl, derived from measurements (three are those of functionals that match molecular beams, one of them RPBE), the mean absolute error was 0.41 eV (46% of the mean size) in rev-vdW-DF2, 0.50 (55%) in r²SCAN+rVV10, 0.35 (39%) in optB88-vdW and 0.16 (18%) in RPBE. On average rev-vdW-DF2 put the 7 from the gas 0.56 eV (77%) too low, the 5 splittings on the surface 0.29 eV (31%) too low and the 3 recombinations 0.28 eV (22%) too high. In rev-vdW-DF2, 29 differences between them of over 0.2 eV (0.87 on average) were 58% off, and 86% had the right sign. So rev-vdW-DF2 missed our pass mark (0.2 eV and 25%, with differences under 50% off and 85% right in sign). RPBE met it. Trends between faces are barely tested. No measured case had a halogen, a precursor or a large ligand, or was on Mo or a silicide.", "A random 162 steps were searched again on PET-MAD alone, about three times as hard and from another seed. In rev-vdW-DF2 its top was over 0.1 eV lower (about 14% of a typical barrier) in 24, and that much higher in 11. Only 10 of the lower ones were converged saddles that lead to the products, and those were at most 0.5 eV lower.", "As a test of the program alone, VASP made r²SCAN+rVV10 single points on the same structures for 1099 steps of smaller fragments without spin. Its barriers differed from our DFT code's by a mean 0.004 eV (0.6% of their mean size), and by at most 0.03."], "outcome": "The top is a saddle that was converged on DFT's forces, with a negative curvature along its mode. DFT relaxations from its two sides gave the structures before and after it. Those could stop at 0.05 eV/Å, so either may be a shelf and no true minimum.", "top_above_the_reactants_eV": {"rev-vdW-DF2": 0.89, "r²SCAN+rVV10": 0.97, "optB88-vdW": 0.83, "RPBE": 0.96, "range": "0.14 eV, 15% of their mean size (0.14 eV without RPBE)"}, "reaction_energy_eV": {"rev-vdW-DF2": 0.89, "r²SCAN+rVV10": 1.05, "optB88-vdW": 0.73, "RPBE": 0.84, "range": "0.32 eV, 36% of their mean size (0.32 eV without RPBE)", "signs": "agree"}, "rates": {"about": "By transition-state theory, at kT/h over the highest in free energy of the top and the two sides, with no tunnelling, diffusion or count of equivalent paths. Where two fragments meet, a constant is per site, and is to be multiplied by both coverages. The adsorbate's atoms vibrate harmonically on a rigid slab, with imaginary modes and those under 50 cm⁻¹ raised to that, which understates the entropy of what is loosely bound.", "°C": [200, 300, 400], "forward": {"rev-vdW-DF2_zero_point_change_to_the_top_eV": -0.04, "rev-vdW-DF2_prefactor_over_the_top_at_300_°C_per_s": "2.2e+12", "log10_rate_constant_per_s": {"rev-vdW-DF2": [3.3, 4.9, 6.1], "r²SCAN+rVV10": [2.2, 4.2, 5.4], "optB88-vdW": [3.9, 5.4, 6.4], "RPBE": [2.6, 4.3, 5.5], "range": [1.7, 1.2, 1.0], "range_without_RPBE": [1.7, 1.2, 1.0]}}, "backward": {"rev-vdW-DF2_zero_point_change_to_the_top_eV": -0.02, "rev-vdW-DF2_prefactor_over_the_top_at_300_°C_per_s": "1.2e+12", "log10_rate_constant_per_s": {"rev-vdW-DF2": [12.3, 12.3, 12.3], "r²SCAN+rVV10": [13.0, 13.0, 12.9], "optB88-vdW": [11.2, 11.3, 11.4], "RPBE": [11.0, 11.2, 11.3], "range": [2.0, 1.8, 1.6], "range_without_RPBE": [1.8, 1.7, 1.5]}}}, "in_rev-vdW-DF2": {"apart": {"SiH2F*": "Si to 2 Ru; H to 1 Ru", "F*": "F to 1 Si", "SiH2*": "Si to 2 Ru and 2 Si"}, "along_the_path": {"before": {"eV_against_the_top_on_the_structures_mesh": -0.91, "parting_F1–Si2_Å": 1.62, "bonded": "Si to 2 Ru and 1 Si; H to 1 Ru"}, "top": {"eV_against_the_top_on_the_structures_mesh": 0.0, "parting_F1–Si2_Å": 2.42, "bonded": "F to 1 Si; Si to 2 Ru and 2 Si; H to 1 Ru"}, "after": {"eV_against_the_top_on_the_structures_mesh": -0.05, "parting_F1–Si2_Å": 2.92, "bonded": "F to 1 Si; Si to 2 Ru and 1 Si; H to 1 Ru"}}, "at_the_top": {"bonds_to_the_slab_Å": {"F1–Si(s)": [1.7], "Si2–Ru(s)": [2.29, 2.38], "Si2–Si(s)": [2.62, 2.78], "H3–Ru(s)": [1.7]}, "own_bonds_Å": {"Si2–H3": 1.8, "Si2–H4": 1.49}, "bader_charge_e": -0.4, "bader_charges_e": {"F1": -0.88, "Si2": 1.41, "H3": -0.33, "H4": -0.6}, "work_function_eV": {"clean": 5.14, "with_it": 4.97}, "d_band_centre_of_the_bonded_atoms_when_clean_eV": -1.33, "largest_move_of_a_slab_atom_Å": 0.63, "wavenumbers_cm-1": "95i 148 156 233 360 455 479 548 551 856 1697 2148", "structure_Å": "F1 0.00 0.00 2.29; Si2 -1.87 1.42 1.75; H3 -2.66 -0.19 1.70; H4 -2.18 1.58 3.20; Si(s) 0.20 -0.03 0.60; Si(s) -3.47 2.46 -0.05; Ru(s) -2.53 -0.07 0.01; Ru(s) -0.79 2.27 -0.08"}}, "notes": ["In r²SCAN+rVV10 the top lies below the reactants or the products, so the barrier is only the rise to the higher of those."], "run_times": ["a search for a fragment's poses with the learned potential PET-MAD (68 atoms): 107 s on 16 vCPUs (Intel Xeon).", "a search for a step's saddles with the learned potential PET-MAD (68 atoms): 962 s on 16 vCPUs (AMD EPYC).", "rev-vdW-DF2 search for a saddle and its ends in our DFT code, with the learned potential PET-MAD choosing the steps (68 atoms): 218 s on 16 vCPUs (AMD EPYC).", "rev-vdW-DF2 relaxation of a slab in our DFT code (64 atoms): 22 s on 16 vCPUs (AMD EPYC).", "rev-vdW-DF2 single point on a slab in our DFT code, with a search for lower electronic states, 3 runs (64 to 68 atoms): 13 to 503 s each on 16 vCPUs (AMD EPYC, Intel Xeon).", "r²SCAN+rVV10 single point on a slab in our DFT code, with a search for lower electronic states, 2 runs (64 to 68 atoms): 57 to 80 s each on 16 vCPUs (AMD EPYC).", "optB88-vdW single point on a slab in our DFT code, with a search for lower electronic states, 2 runs (64 to 68 atoms): 25 to 56 s each on 16 vCPUs (AMD EPYC, Intel Xeon).", "RPBE single point on a slab in our DFT code, with a search for lower electronic states, 2 runs (64 to 68 atoms): 15 to 33 s each on 16 vCPUs (AMD EPYC, Intel Xeon).", "searches for saddles and their ends with a learned potential, and not DFT (68 atoms): 6 s on one shared H100.", "rev-vdW-DF2 force constants of an adsorbate by finite differences in our DFT code (68 atoms): 195 s on 16 vCPUs (AMD EPYC)."]}